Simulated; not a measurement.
{"formula": "Ni2RhSb", "space_group": "I-4m2", "property": "relaxed structure and formation energy", "method": {"name": "r²SCAN", "program": "dft", "known_error": "On compounds other than oxides and halides in our tests, it missed measured formation enthalpies by 0.06 eV per atom and volumes by 1.6% on average. Its competing phases and elements may have used any of our builds. Put on one zero, their energies agreed within 0.13 meV per atom in nine of ten, but about one magnetic run in fifty ended in another state."}, "notes": ["A learned potential took the relaxation's first steps, and DFT finished it. No distortion of lower symmetry was looked for, except any that an order of spins or orbitals brings, so the crystal may be unstable against one.", "The values with spin–orbit coupling rest on a further run, with no atom moved. All the others leave it out.", "The hull is built from a list of measured and predicted phases of these elements, in the same method. Most of those were relaxed by a learned potential and then loosely by DFT, which in a few left the potential's cell as it was.", "In our tests the cohesive energies of 22 transition metals missed by 0.4 eV per atom on average, and a compound carries its elements' errors in proportion.", "The states at the Fermi level are averaged over about 0.1 eV.", "A label such as Ni1 counts that element's sites, in the structure's order.", "The formation energy is relative to ferromagnetic fcc Ni, fcc Rh and rhombohedral Sb.", "Our list of phases has no other structure of this formula, so none was compared."], "values": {"formation_energy_eV_per_atom": -0.158, "energy_above_hull_meV_per_atom": 104, "cohesive_energy_eV_per_atom": 4.48, "band_gap_eV": 0.0, "states_at_fermi_level_per_eV_per_atom": 0.69, "unenhanced_sommerfeld_coefficient_mJ_per_K2_per_mol_of_atoms": 1.62, "density_g_per_cm3": 10.52, "volume_Å3_per_atom": 13.5, "magnetic_order": "none", "formation_energy_with_spin_orbit_eV_per_atom": -0.154, "band_gap_with_spin_orbit_eV": 0.0, "states_at_fermi_level_with_spin_orbit_per_eV_per_atom": 0.69, "dimensions_of_bonding": 3, "is_polar": false, "nearest_neighbours_Å": {"Ni–Ni": 2.65, "Ni–Rh": 2.65, "Ni–Sb": 2.65}, "neighbours": {"Ni1": "4 Ni at 2.65 Å, 4 Sb at 2.65 Å and 4 Rh at 2.72 Å [cuboctahedron]", "Ni2": "4 Ni at 2.65 Å, 4 Rh at 2.65 Å and 4 Sb at 2.72 Å [cuboctahedron]", "Rh": "8 Ni (4 at 2.65 and 4 at 2.72 Å) and 4 Sb at 2.65 Å [cuboctahedron]", "Sb": "8 Ni (4 at 2.65 and 4 at 2.72 Å) and 4 Rh at 2.65 Å [cuboctahedron]"}, "shortest_distances_of_other_pairs_Å": {"Rh–Rh": 3.84, "Sb–Sb": 3.84}, "lowest_mixture_of_other_formulas": [{"formula": "RhSb", "space_group": "Pnma", "share_of_atoms": 0.5, "formation_energy_eV_per_atom": -0.524, "structure_is_from": "the Materials Project"}, {"formula": "Ni", "share_of_atoms": 0.5}], "energy_above_that_mixture_meV_per_atom": 104}, "structure": {"cell": {"a": 3.841, "c": 7.321}, "sites": [["Ni", "2a", 0, 0, 0], ["Ni", "2c", 0, 0.5, 0.25], ["Rh", "2b", 0, 0, 0.5], ["Sb", "2d", 0, 0.5, 0.75]], "relaxed_in": "r²SCAN", "before_relaxation": {"source": "a calculated one from the Alexandria database", "space_group": "I-4m2", "cell": {"a": 3.896, "c": 7.343}, "sites": [["Ni", "2a", 0, 0, 0], ["Ni", "2c", 0, 0.5, 0.25], ["Rh", "2b", 0, 0, 0.5], ["Sb", "2d", 0, 0.5, 0.75]]}}, "notes_on_the_results": {"notes": ["No lower state came from starting with parallel or opposed spins."]}, "run_times": {"relaxation_and_ground_state": ["The learned potential PET-OMat, first guess at the structure, which DFT may not use (4 atoms): 8 s on 4 vCPUs (Intel Xeon).", "r²SCAN single point, 10 runs: from 6 s (4 atoms, 200 k-points, spin-polarised) to 43 s (8 atoms, 300 k-points, spin-polarised, light settings) on 4 vCPUs, summing to 3.4 min.", "r²SCAN relaxation (4 atoms, 800 k-points, 6 steps): 14 s on 4 vCPUs (Intel Xeon).", "r²SCAN relaxation (4 atoms, 3,888 k-points, 5 steps): 7 s on 16 vCPUs (AMD EPYC).", "r²SCAN single point with band energies (4 atoms, 800 k-points, bands at 336 k-points): 13 s on 4 vCPUs (Intel Xeon).", "r²SCAN single point with density of states (4 atoms, 15×15×15 k-mesh): 19 s on 4 vCPUs (AMD EPYC).", "r²SCAN+SOC single point with density of states (4 atoms, 15×15×15 k-mesh): 31 s on 16 vCPUs (AMD EPYC).", "Together these used 27 vCPU-minutes."]}}